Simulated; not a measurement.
{"formula": "In6ICl5", "space_group": "C2/m", "property": "orbital make-up of the electronic states", "method": {"name": "r²SCAN+rVV10, with Löwdin's projections of the states", "program": "our DFT code", "known_error": "In our tests on 61 crystals, our DFT code and VASP agreed within 0.05 eV on a centre and 1 point on a share nine times in ten, but another choice of orbitals often changes a share by 10 to 60% of itself, and typically moves a centre by 0.1 eV, or by 0.3 for an early metal's d and 0.7 for a metal's p."}, "notes": ["Our DFT code projects the states on free atoms' orbitals, made orthogonal by Löwdin's method, and our own script averages over energy, so counts and shares are approximate.", "A shell's centre is the mean energy of the middle 80% of its filled states, over all its element's atoms, and its marks are the means around their 10% and 90% points. Its count includes its share of the bonds, so a formally empty shell has one too.", "Energies are from the valence-band top, and states are counted down to −17 eV. A shell may have gaps between its marks, so its centre is a mean and needn't be a level. Weight in a distant band can pull a mark far out, and the centre too.", "The shares of the highest filled and the lowest empty state are means over any states that are degenerate with them. Those within 0.3 eV can differ, since a flatter band nearby can outweigh that state.", "The rest of the states lies in shells that aren't named, such as most elements' outer s, or in no orbital, as between the atoms.", "These states are calculated without spin–orbit coupling, which would split I 5p and In 5p.", "The remaining notes are on the crystal's structure and ground state.", "The gap of a halide in r²SCAN+rVV10 is typically 25 to 35% too narrow, by our tests."], "structure": {"cell": {"a": 6.766, "b": 14.916, "c": 8.112, "beta": 116.33}, "sites": [["In", "4i", 0.3079, 0, 0.7621], ["In", "8j", 0.208, 0.3256, 0.7259], ["I", "2a", 0, 0, 0], ["Cl", "2d", 0, 0.5, 0.5], ["Cl", "4g", 0, 0.3025, 0], ["Cl", "4h", 0, 0.1276, 0.5]], "relaxed_in": "r²SCAN+rVV10", "starting_structure": "a calculated one from the Alexandria database"}, "values": {"filled_shells": {"In 5s": {"electrons_per_atom": 1.8, "centre_eV": -3.3, "lower_mark_eV": -5.9, "upper_mark_eV": -0.9}, "In 5p": {"electrons_per_atom": 0.9, "centre_eV": null, "lower_mark_eV": null, "upper_mark_eV": -1.7}, "I 5p": {"electrons_per_atom": 5.2, "centre_eV": -2.94, "lower_mark_eV": -4.9, "upper_mark_eV": -1.3}, "Cl 3p": {"electrons_per_atom": 5.4, "centre_eV": -3.73, "lower_mark_eV": -5.4, "upper_mark_eV": -1.9}}, "shares_within_0.3_eV_of_the_valence_band_top_percent": {"In 5s": 56, "Cl 3p": 29, "I 5p": 9, "In 5p": 5, "the rest": 1}, "shares_within_0.3_eV_of_the_conduction_band_bottom_percent": {"In 5p": 78, "Cl 3p": 5, "In 5s": 5, "the rest": 12}, "shares_of_the_highest_filled_state_percent": {"In 5s": 54, "Cl 3p": 34, "I 5p": 10, "In 5p": 2, "the rest": 1}, "shares_of_the_lowest_empty_state_percent": {"In 5p": 77, "In 5s": 8, "Cl 3p": 1, "the rest": 13}}, "ground_state": {"method": "r²SCAN+rVV10", "program": "our DFT code", "energy_above_hull_meV_per_atom": 66, "magnetic_order": "none"}, "notes_on_the_results": {"notes": ["Part of In 5p lies far down, among the s bands, which pull its lower mark down to −15.5 eV, and can pull its centre too, which comes out at −5.28 eV, so neither is given as a value."]}, "run_times": {"this_property": ["Our DFT code, r²SCAN+rVV10 single point with density of states (12 atoms, 100 k-points, 800-point k-mesh for the density of states): 48 s on 16 vCPUs (Intel Xeon)."]}}